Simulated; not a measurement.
{"formula": "Ti4ON3", "space_group": "Pm-3m", "property": "barrier to an atom's migration", "of": {"atom": "O", "mechanism": "vacancy", "path": "the easiest"}, "method": {"name": "a search for hops in the learned potential PET-MAD, which gave no path to be calculated in r²SCAN", "program": "UPET 0.3.1 and ASE 3.30", "known_error": "Nonmetals' vacancies in metals weren't tested against measurements, but plain r²SCAN missed 15 measured barriers of other vacancies by 0.12 eV on average."}, "notes": ["Every barrier, place, length and energy here, but the perfect crystal's, comes from structures that the learned potential relaxed and DFT didn't.", "Within one search, any second potential only recalculates the energies, with no atom moved, and its figures aren't given here."], "caution": "Some of these results are doubtful; see the notes after them.", "values": {"barrier_eV": null}, "structure": {"cell": {"a": 4.238}, "sites": [["Ti", "1a", 0, 0, 0], ["Ti", "3c", 0, 0.5, 0.5], ["O", "1b", 0.5, 0.5, 0.5], ["N", "3d", 0.5, 0, 0]], "relaxed_in": "r²SCAN", "starting_structure": "an ordered model of a disordered alloy, made by putting other elements into a structure from the Materials Project or the Crystallography Open Database and relaxing it with the learned potential PET-OMat"}, "ground_state": {"method": "r²SCAN", "program": "dft", "energy_above_hull_meV_per_atom": 59, "magnetic_order": "none"}, "notes_on_the_results": {"notes": ["No barrier is given, since the search in the learned potential found no path through the crystal among the hops of up to 6.0 Å that it screened. It dropped 1 of those, for lying over about 5 eV halfway or for sliding to another resting place. Longer hops weren't tried.", "The search ran in the learned potential PET-MAD, in a supercell of 64 atoms that repeats every 8.5 Å, with the crystal's lattice held.", "In PET-MAD the perfect supercell is slightly unstable: relaxed from small random shifts, its atoms end up to 0.05 Å from their sites, and its energy falls by 0.6 meV per atom, or 0.04 eV in all. The hops are those of the distorted supercell, with one of each kind standing for the rest."]}, "run_times": {"this_property": ["The learned potential PET-MAD, relaxations and nudged elastic bands for a vacancy's hops (63 atoms, minima and saddles relaxed again with 255 atoms): 1.9 min on 16 vCPUs (AMD EPYC)."]}}